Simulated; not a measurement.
{"formula": "C8H6CdClN3O3S", "space_group": "P2_1", "property": "large polarons", "method": {"name": "r²SCAN+rVV10, by Fröhlich's model and Feynman's solution of it, from the band masses, the Born charges and the vibrations at Γ, with the response to a field in r²SCAN", "program": "dft", "known_error": "In our tests on six simple semiconductors and halides, the electrons' coupling lay within 20% of the value that follows from measurements in five (listed by Devreese, arXiv:cond-mat/0004497) and was half of it in CuCl (whose measured phonon we took from memory), and holes, edges of d or f bands and compounds of Pb, Bi or Po weren't tested."}, "notes": ["Masses are in electron masses, at the polar phonons' energy from each band edge, and α is the Fröhlich coupling. The model leaves out short-range forces, which can trap a carrier whatever its α.", "Here k is in the reciprocal vectors of the cell that is given.", "The remaining notes are on the crystal's structure and ground state.", "The gap in r²SCAN+rVV10 is typically 20 to 30% too narrow, by our tests."], "structure": {"cell": {"a": 6.55, "b": 7.757, "c": 10.353, "beta": 99.32}, "sites": [["Cd", "2a", 0.0141, 0.0004, 0.4935], ["C", "2a", 0.0299, 0.7918, 0.9763], ["C", "2a", 0.0219, 0.247, 0.903], ["C", "2a", 0.12, 0.2872, 0.1352], ["C", "2a", 0.2216, 0.1964, 0.8919], ["C", "2a", 0.3192, 0.2371, 0.1228], ["C", "2a", 0.3714, 0.1898, 0.0029], ["C", "2a", 0.3964, 0.6041, 0.7204], ["C", "2a", 0.4344, 0.8801, 0.7006], ["O", "2a", 0.1212, 0.6124, 0.3226], ["O", "2a", 0.1305, 0.926, 0.3008], ["O", "2a", 0.3654, 0.7471, 0.1996], ["N", "2a", 0.2447, 0.6598, 0.6324], ["N", "2a", 0.2676, 0.834, 0.6203], ["N", "2a", 0.4815, 0.2391, 0.2333], ["H", "2a", 0.0849, 0.3222, 0.2303], ["H", "2a", 0.1864, 0.8317, 0.97], ["H", "2a", 0.2605, 0.1658, 0.7968], ["H", "2a", 0.4281, 0.4719, 0.7501], ["H", "2a", 0.4983, 1.0087, 0.7141], ["H", "2a", 0.4717, 0.6528, 0.0049], ["S", "2a", 0.1647, 0.7585, 0.2416], ["Cl", "2a", 0.2594, 0.2591, 0.5162]], "relaxed_in": "r²SCAN+rVV10", "starting_structure": "a measured one from the Crystallography Open Database"}, "values": {"electron_frohlich_coupling": null, "electron_polaron_binding_meV": null, "electron_polaron_mass_m_e": null, "hole_frohlich_coupling": 5.06, "hole_polaron_binding_meV": 173, "hole_polaron_mass_m_e": null, "mean_longitudinal_polar_phonon_meV": 31}, "ground_state": {"method": "r²SCAN+rVV10", "program": "dft", "energy_above_hull_meV_per_atom": 251, "magnetic_order": "none"}, "notes_on_the_results": {"notes": ["ε∞ is 2.94 and ε₀ is 4.48, and 1/ε∞ − 1/ε₀, as a mean over directions, is 0.119. The longitudinal polar modes that screen most lie between 14 and 141 meV. One mean stands for them only roughly.", "Electrons, at the zone-boundary point k = (0.5, 0, 0): the conductivity mass is 14, and α uses ⟨√m⟩² = 11. Summed over the polar modes, α is 8.60, and with a mean phonon of 31 meV the length √(ħ/2mω) is 3.4 Å. The polaron is bound by 337 meV, and its mass is 830. With the band's anisotropy, the coupling adds to the polaron's mass, to first order, as α = 10.35 would in a round band. By direction and band, the masses run from about 5.7 to 23 or more, so one mass stands for them only roughly. The polaron's binding and mass are unsure, since so strongly coupled a carrier may well trap itself and hop, which a large polaron's model doesn't describe. Many carriers would lie further from the edge than the band was followed, so the conductivity mass and the polaron's mass are rough. None of these numbers for the electrons counts as a value, since in r²SCAN+rVV10 another valley at a point near k = (0.05, 0, 0.3), or a flat stretch of the band, lies within 0.05 eV of their edge, and the model leaves that out.", "Holes, at Γ: the conductivity mass is 3.5, and α uses ⟨√m⟩² = 3.8. Summed over the polar modes, α is 5.06, and with a mean phonon of 32 meV the length √(ħ/2mω) is 5.6 Å. The polaron is bound by 173 meV, and its mass is 23. With the band's anisotropy, the coupling adds to the polaron's mass, to first order, as α = 7.21 would in a round band. By direction and band, the masses run from about 1.3 to 17 or more, so one mass stands for them only roughly. The polaron's mass counts as no value, since at so strong a coupling it rises steeply with any error in α, and the carrier may trap itself.", "Each band within 0.12 eV of an edge is calculated out to 0.4 Å⁻¹ from it, and interpolated smoothly between the calculated directions. The conductivity mass is from the carriers' mean squared speed in those bands, by Boltzmann's weights. Their kT is set to two fifths of the phonons' energy, so that a parabolic band's current would be carried at that energy.", "For the coupling and the range of masses, a band is taken as a parabola in each direction, which understates α and the polaron's mass where it flattens further out. Where it doesn't reach the phonons' energy, the parabola is fitted where it comes nearest to that, and is rough. In the coupling, a split-off band counts by its Boltzmann factor at 300 K, or is left out if it's over 0.04 eV away and flat in some direction. A polaron's mass is the conductivity mass times the factor that Feynman's whole solution gives for the ellipsoid that best fits its band."]}, "run_times": {"this_property": ["r²SCAN+rVV10 finite-difference Γ-point phonons with their ground state (46 atoms, 24 k-points): 26 min on 16 vCPUs (Intel Xeon).", "r²SCAN DFPT permittivity and Born charges with their ground state (46 atoms, 24 k-points, further k-points of its own for the field's response): 65 s on 16 vCPUs (Intel Xeon).", "r²SCAN+rVV10 single point with band energies, 5 runs (46 atoms, 24 k-points): from 23 s (bands at 10 k-points) to 1.7 min (bands at 105 k-points) on 16 vCPUs (Intel Xeon), summing to 4.0 min.", "Together these used 8.2 vCPU-hours."]}}